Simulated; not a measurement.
{"formula": "Cs2KTiBr6", "space_group": "Immm", "property": "effective masses", "method": {"name": "r²SCAN+U+rVV10 without spin–orbit coupling or phonons, as the bare bands' conductivity masses, averaged over each edge's carriers at 300 K", "program": "The DFT code and BoltzTraP2 26.3.1"}, "notes": ["A carrier's mass is the harmonic mean over directions.", "The distance to the next band is the least at one k-point, among the states within 0.1 eV of the edge.", "A density-of-states mass is that of one band with both spins which would hold as many carriers.", "The moments are held in their order, which a real crystal may have lost at 300 K. Another order, even of nearly the same energy, can halve or double a heavy mass.", "These masses can depend strongly on the U, and with the same U two codes differed by a quarter in one of our tests. Real carriers in such a crystal may hop as small polarons, which are left out.", "Coordinates of k are in the reciprocal axes of the conventional cell.", "The remaining notes are on the crystal's structure and ground state.", "In our tests on five chlorides and bromides, the gap in r²SCAN with a U was up to 1.5 eV too narrow.", "r²SCAN+U+rVV10 can choose the wrong magnetic order, or give one to a crystal that really has none.", "A U can give moments to a compound with one d electron that really has none, as it does the metal SrVO₃, and VO₂, whose ions really pair.", "With a U, an order of the d orbitals can distort a crystal far more than it really does."], "caution": "Some of these results are doubtful; see the notes after them.", "values": {"electron_mass_mₑ": 3.7, "electron_masses_by_direction_mₑ": {"along a": 2.1, "along b": 3.8, "along c": 14}, "electron_density_of_states_mass_mₑ": 2.2, "effective_density_of_conduction_states_at_300_K_per_cm3": 8.3e+19, "conduction_bottom_at": "zone-boundary point k = (0, 0, 1)", "distance_to_the_next_conduction_band_of_its_spin_eV": 0.05, "distance_to_the_conduction_bottom_of_the_other_spin_eV": 0.66, "hole_mass_mₑ": 5.1, "hole_masses_by_direction_mₑ": {"along c": 4.1, "along a": 4.5, "along b": 8.3}, "hole_density_of_states_mass_mₑ": 2.7, "effective_density_of_valence_states_at_300_K_per_cm3": 1.1e+20, "valence_top_at": "zone-boundary point k = (0, 0, 1)", "distance_to_the_next_valence_band_of_its_spin_eV": 1.04, "distance_to_the_valence_top_of_the_other_spin_eV": 1.06}, "structure": {"cell": {"a": 7.929, "b": 7.991, "c": 11.313}, "sites": [["Cs", "4i", 0, 0, 0.2505], ["K", "2b", 0, 0.5, 0.5], ["Ti", "2d", 0.5, 0, 0.5], ["Br", "4j", 0.5, 0, 0.2701], ["Br", "8n", 0.2285, 0.2707, 0]], "relaxed_in": "r²SCAN+U+rVV10 (U = 1.4 eV on Ti)", "starting_structure": "a calculated one from the Alexandria database"}, "ground_state": {"method": "r²SCAN+U+rVV10", "program": "dft", "energy_above_hull_meV_per_atom": 17, "magnetic_order": "ferromagnetic", "kind_of_order_is_decided_in_this_method": false}, "notes_on_the_results": {"notes": ["The remaining notes are on the crystal's structure and ground state.", "The crystal's structure is within 0.1 Å of space group Fm-3m.", "The crystal's relaxation began in space group Fm-3m with 10 atoms in the primitive cell, and didn't keep that symmetry.", "The magnetic order is undecided, since the lowest states are too close to rank with confidence. The spins lie 7.9 Å or more apart and hardly couple, so they would be paramagnetic at all but the lowest temperatures.", "The gap depends on the order: in r²SCAN+U+rVV10 and on the same k-points, another state, with opposed spins and no net moment, has a gap that is 0.16 eV wider."], "on_the_method": {"known_error": "We have no test on magnets or on bands as narrow as its electrons' and holes', whose masses depend strongly on the functional and the U, and whose real carriers often hop as small polarons."}}, "run_times": {"this_property": ["r²SCAN+U+rVV10 single point with band energies, 5 runs (10 atoms, 128 k-points, spin-polarised): from 18 s (bands at 10 k-points) to 71 s (bands at 320 k-points) on 16 vCPUs (Intel Xeon), summing to 3.4 min.", "BoltzTraP2, band interpolation and Boltzmann transport (10 atoms, 3 bands, 187 irreducible k-points): 3 s on 4 vCPUs (AMD EPYC).", "Together these used 54 vCPU-minutes."]}}